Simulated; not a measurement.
{"pair": "Ga–Au", "atomic_numbers": [31, 79], "series": ["Short-range repulsion between Ga and another atom", "Short-range repulsion between Au and another atom"], "about": "The energy of two neutral atoms as they're pushed together, over that of the separate atoms in the same method. It sets how an ion scatters and slows in plasma etching, sputtering and implantation. Each value is that of the lowest electronic state found with the nuclei at rest. A real collision can be too fast to stay in that state, and can eject electrons, and in a solid the neighbours change the last few eV.", "method": "All-electron calculations in PySCF, spin-unrestricted, with scalar relativity (spin-free X2C), Gaussian nuclei, density fitting and no spin–orbit coupling. The basis is Dyall's uncontracted all-electron triple-zeta one, to which we added even-tempered diffuse functions, and d and f functions in its gaps. It has no counterpoise correction. Of the functionals, r²SCAN is the main one, and only ωB97M-V has a term for dispersion.", "search": "At each distance r²SCAN searched the spins and the numbers of filled σ, π, δ and φ orbitals, in the like double-zeta basis, with real orbitals and the symmetry C2v. It moved one electron at a time, tried the neighbouring distances' configurations and orbitals, and tried opposite spins on the two atoms. The other methods ranked up to twelve of its configurations within 2 eV of its lowest, in that basis. Its own lowest few and each of theirs were then run in the triple-zeta basis, where each method gives its lowest. They all start from r²SCAN's orbitals, so they can miss a state that it puts higher or lacks, as where Hartree–Fock would part the two spins further, or slide into another of the same symmetry. No solution's stability was tested, so one may be a saddle point, and too high. For each free atom, up to eight within 2 eV were run in every method. A d-block atom was also run from every high-spin filling of its s and d orbitals, and of their hybrids. Under about 100 eV, Hartree–Fock then made a like search of its own for the pair, and gives the lower of its two results. MP2 and CCSD(T) weren't run on that search's states.", "correlated_methods": "CCSD(T) is unrestricted MP2 in the triple-zeta basis, plus the difference between CCSD(T) and MP2 in the double-zeta one, without its highest empty orbitals. For the pair it's the lowest over the configurations that are lowest in r²SCAN, ωB97M-V or MP2. A run with an amplitude over 0.6 has broken down, and isn't counted, for the pair or for an atom. CCSD(T) also needs the same Hartree–Fock determinant in both bases. So under 100 eV it isn't given where a jump in the difference between their MP2 correlation energies suggests otherwise, as at about 0.2% of points. MP2 and CCSD(T) correlate the outer 24 of the 110 electrons, and are given only at distances where a gap still lies between those and the rest. In MP2 tests of four heavy pairs that freeze shallow shells, that raised the repulsion by up to 4% at 20 to 110 eV, and by up to 16% at a few eV.", "formulas": "ZBL, Kr–C and Molière aren't calculations of this pair. They're the general screened Coulomb formulas that simulators of sputtering and implantation use, with the last two on Firsov's screening length, as in SDTrimSP's manual (Mutzke et al., report IPP 2019-02).", "numerical_checks": "A sample of 89 pairs was searched again, about twice as widely. Atoms with open d shells are the hardest to search, and there is one such atom in 39 of those pairs, and two in 14. Of the sample's 1845 distances, the second search was over 0.05 eV lower at 5 (at worst by 0.08 eV, for Mg–La at 2.2 Å, or 4% of its energy of 2.11 eV), and the first at 4 (at worst by 0.12 eV, for Br–Zr at 2 Å, or 7.1% of its energy of -1.67 eV). At 24 test geometries of 12 pairs, a much finer grid, exact integrals on the same density, and dropping fewer nearly dependent functions each moved r²SCAN's repulsion by at most 0.004 eV, and at most 0.7%.", "lab_check": "This sort of pair hasn't been checked against measurements, which we have only for pairs of noble gases. Pairs of noble gases missed our check against 26 curves of 14 pairs, which were fitted to the scattering of fast beams between 1954 and 1974, and mostly come from one review (Leonas, Sov. Phys. Usp. 15, 266 (1973)). At the middles of those curves, from 0.4 to 78 eV, r²SCAN's closest approach is off by a mean 5.4% (the mark was 5%, the signed mean is +3.7% and the worst 13%), CCSD(T)'s by 5.4% and the ZBL formula's by 9.7%. In its changes between pairs, of a mean 0.61 Å, r²SCAN is off by 21% (the mark was a third), with the right sign in 219 of the 222 over 0.1 Å.", "free_atoms_in_r²SCAN": {"Ga": {"spin": 1, "highest_filled_level_eV": -3.18}, "Au": {"spin": 1, "highest_filled_level_eV": -6.33}}, "energies_eV": [{"distance_Å": 0.35, "r²SCAN": 8480.0, "LDA": 8461.3, "PBE0": 8474.7, "ωB97M-V": 8479.1, "Hartree–Fock": 8481.4, "ZBL": 9335.1, "Kr–C": 8453.5, "Molière": 9598.2}, {"distance_Å": 0.4, "r²SCAN": 5800.4, "LDA": 5785.6, "PBE0": 5796.7, "ωB97M-V": 5800.3, "Hartree–Fock": 5801.9, "ZBL": 6434.6, "Kr–C": 5776.4, "Molière": 6859.9}, {"distance_Å": 0.45, "r²SCAN": 4095.8, "LDA": 4083.7, "PBE0": 4093.3, "ωB97M-V": 4096.4, "Hartree–Fock": 4098.4, "ZBL": 4560.7, "Kr–C": 4053.6, "Molière": 5007.1}, {"distance_Å": 0.5, "r²SCAN": 2939.2, "LDA": 2929.0, "PBE0": 2937.6, "ωB97M-V": 2940.3, "Hartree–Fock": 2942.9, "ZBL": 3306.3, "Kr–C": 2908.0, "Molière": 3711.7}, {"distance_Å": 0.6, "r²SCAN": 1540.8, "LDA": 1534.3, "PBE0": 1540.1, "ωB97M-V": 1542.0, "Hartree–Fock": 1542.3, "ZBL": 1831.5, "Kr–C": 1577.3, "Molière": 2107.7}, {"distance_Å": 0.7, "r²SCAN": 855.4, "LDA": 850.8, "PBE0": 855.3, "ωB97M-V": 856.6, "Hartree–Fock": 856.7, "ZBL": 1069.4, "Kr–C": 902.2, "Molière": 1234.1}, {"distance_Å": 0.8, "r²SCAN": 505.0, "LDA": 501.4, "PBE0": 505.3, "ωB97M-V": 506.1, "Hartree–Fock": 507.1, "ZBL": 649.4, "Kr–C": 536.2, "Molière": 738.2}, {"distance_Å": 0.9, "r²SCAN": 310.4, "LDA": 307.4, "PBE0": 311.0, "ωB97M-V": 311.6, "Hartree–Fock": 313.3, "MP2": 312.3, "CCSD(T)": 312.8, "ZBL": 406.8, "Kr–C": 327.7, "Molière": 448.7}, {"distance_Å": 1.0, "r²SCAN": 195.1, "LDA": 192.5, "PBE0": 195.8, "ωB97M-V": 196.4, "Hartree–Fock": 198.6, "MP2": 196.5, "CCSD(T)": 197.1, "ZBL": 261.5, "Kr–C": 204.4, "Molière": 276.1}, {"distance_Å": 1.1, "r²SCAN": 123.3, "LDA": 121.1, "PBE0": 124.1, "ωB97M-V": 124.7, "Hartree–Fock": 127.2, "MP2": 123.9, "CCSD(T)": 124.8, "ZBL": 172.0, "Kr–C": 129.4, "Molière": 171.7}, {"distance_Å": 1.2, "r²SCAN": 77.26, "LDA": 75.22, "PBE0": 78.02, "ωB97M-V": 78.45, "Hartree–Fock": 80.54, "MP2": 77.29, "CCSD(T)": 78.17, "ZBL": 115.4, "Kr–C": 82.92, "Molière": 107.6}, {"distance_Å": 1.3, "r²SCAN": 47.72, "LDA": 45.96, "PBE0": 48.39, "ωB97M-V": 48.78, "Hartree–Fock": 50.96, "MP2": 47.54, "CCSD(T)": 48.35, "ZBL": 78.9, "Kr–C": 53.62, "Molière": 67.94}, {"distance_Å": 1.4, "r²SCAN": 28.92, "LDA": 27.41, "PBE0": 29.58, "ωB97M-V": 29.95, "Hartree–Fock": 32.19, "MP2": 28.69, "CCSD(T)": 29.44, "ZBL": 54.85, "Kr–C": 34.92, "Molière": 43.14}, {"distance_Å": 1.5, "r²SCAN": 16.89, "LDA": 15.57, "PBE0": 17.54, "ωB97M-V": 17.89, "Hartree–Fock": 20.04, "MP2": 16.65, "CCSD(T)": 17.36, "ZBL": 38.72, "Kr–C": 22.89, "Molière": 27.54}, {"distance_Å": 1.6, "r²SCAN": 9.162, "LDA": 7.988, "PBE0": 9.792, "ωB97M-V": 10.12, "Hartree–Fock": 12.21, "MP2": 8.934, "CCSD(T)": 9.601, "ZBL": 27.71, "Kr–C": 15.07, "Molière": 17.65}, {"distance_Å": 1.8, "r²SCAN": 1.039, "LDA": 0.069, "PBE0": 1.615, "ωB97M-V": 1.912, "Hartree–Fock": 3.882, "MP2": 0.855, "CCSD(T)": 1.426, "ZBL": 14.71, "Kr–C": 6.618, "Molière": 7.339}, {"distance_Å": 2.0, "r²SCAN": -2.169, "LDA": -2.999, "PBE0": -1.658, "ωB97M-V": -1.393, "Hartree–Fock": 0.432, "MP2": -2.287, "CCSD(T)": -1.832, "ZBL": 8.121, "Kr–C": 2.944, "Molière": 3.089}, {"distance_Å": 2.2, "r²SCAN": -3.266, "LDA": -3.999, "PBE0": -2.822, "ωB97M-V": -2.587, "Hartree–Fock": -0.917, "MP2": -3.319, "CCSD(T)": -2.981, "ZBL": 4.619, "Kr–C": 1.323, "Molière": 1.313}], "closest_approach": {"about": "The turning point of a head-on collision with that energy in the centre-of-mass frame, by interpolating each method's energies.", "values": [{"energy_eV": 1, "distance_Å": {"r²SCAN": 1.802, "LDA": 1.763, "PBE0": 1.826, "ωB97M-V": 1.84, "Hartree–Fock": 1.951, "MP2": 1.794, "CCSD(T)": 1.818, "ZBL": 2.781, "Kr–C": 2.271, "Molière": 2.264}, "formulas'_errors_in_%_of_r²SCAN's_distance": {"ZBL": 54.3, "Kr–C": 26.0, "Molière": 25.7}, "of_the_methods_but_Hartree–Fock": {"spread_in_%_of_r²SCAN's_distance": 4.2, "against_ZBL": "all stop the atoms closer together"}}, {"energy_eV": 3, "distance_Å": {"r²SCAN": 1.732, "LDA": 1.703, "PBE0": 1.75, "ωB97M-V": 1.76, "Hartree–Fock": 1.837, "MP2": 1.726, "CCSD(T)": 1.744, "ZBL": 2.359, "Kr–C": 1.995, "Molière": 2.007}, "formulas'_errors_in_%_of_r²SCAN's_distance": {"ZBL": 36.2, "Kr–C": 15.2, "Molière": 15.9}, "of_the_methods_but_Hartree–Fock": {"spread_in_%_of_r²SCAN's_distance": 3.3, "against_ZBL": "all stop the atoms closer together"}}, {"energy_eV": 10, "distance_Å": {"r²SCAN": 1.587, "LDA": 1.569, "PBE0": 1.597, "ωB97M-V": 1.602, "Hartree–Fock": 1.638, "MP2": 1.583, "CCSD(T)": 1.594, "ZBL": 1.929, "Kr–C": 1.699, "Molière": 1.729}, "formulas'_errors_in_%_of_r²SCAN's_distance": {"ZBL": 21.6, "Kr–C": 7.1, "Molière": 9.0}, "of_the_methods_but_Hartree–Fock": {"spread_in_%_of_r²SCAN's_distance": 2.1, "against_ZBL": "all stop the atoms closer together"}}, {"energy_eV": 30, "distance_Å": {"r²SCAN": 1.393, "LDA": 1.383, "PBE0": 1.397, "ωB97M-V": 1.4, "Hartree–Fock": 1.415, "MP2": 1.391, "CCSD(T)": 1.396, "ZBL": 1.576, "Kr–C": 1.436, "Molière": 1.481}, "formulas'_errors_in_%_of_r²SCAN's_distance": {"ZBL": 13.1, "Kr–C": 3.1, "Molière": 6.3}, "of_the_methods_but_Hartree–Fock": {"spread_in_%_of_r²SCAN's_distance": 1.2, "against_ZBL": "all stop the atoms closer together"}}, {"energy_eV": 100, "distance_Å": {"r²SCAN": 1.145, "LDA": 1.141, "PBE0": 1.147, "ωB97M-V": 1.148, "Hartree–Fock": 1.153, "MP2": 1.146, "CCSD(T)": 1.148, "ZBL": 1.237, "Kr–C": 1.158, "Molière": 1.216}, "formulas'_errors_in_%_of_r²SCAN's_distance": {"ZBL": 8.0, "Kr–C": 1.1, "Molière": 6.2}, "of_the_methods_but_Hartree–Fock": {"spread_in_%_of_r²SCAN's_distance": 0.6, "against_ZBL": "all stop the atoms closer together"}}, {"energy_eV": 300, "distance_Å": {"r²SCAN": 0.907, "LDA": 0.905, "PBE0": 0.908, "ωB97M-V": 0.908, "Hartree–Fock": 0.909, "MP2": 0.909, "CCSD(T)": 0.909, "ZBL": 0.968, "Kr–C": 0.918, "Molière": 0.983}, "formulas'_errors_in_%_of_r²SCAN's_distance": {"ZBL": 6.7, "Kr–C": 1.2, "Molière": 8.3}, "of_the_methods_but_Hartree–Fock": {"spread_in_%_of_r²SCAN's_distance": 0.4, "against_ZBL": "all stop the atoms closer together"}}, {"energy_eV": 1000, "distance_Å": {"r²SCAN": 0.672, "LDA": 0.672, "PBE0": 0.672, "ωB97M-V": 0.673, "Hartree–Fock": 0.673, "ZBL": 0.713, "Kr–C": 0.681, "Molière": 0.74}, "formulas'_errors_in_%_of_r²SCAN's_distance": {"ZBL": 6.0, "Kr–C": 1.3, "Molière": 10.1}, "of_the_methods_but_Hartree–Fock": {"spread_in_%_of_r²SCAN's_distance": 0.2, "against_ZBL": "all stop the atoms closer together"}}, {"energy_eV": 3000, "distance_Å": {"r²SCAN": 0.4969, "LDA": 0.4964, "PBE0": 0.4968, "ωB97M-V": 0.497, "Hartree–Fock": 0.4971, "ZBL": 0.516, "Kr–C": 0.4952, "Molière": 0.537}, "formulas'_errors_in_%_of_r²SCAN's_distance": {"ZBL": 3.8, "Kr–C": -0.3, "Molière": 8.0}, "of_the_methods_but_Hartree–Fock": {"spread_in_%_of_r²SCAN's_distance": 0.1, "against_ZBL": "all stop the atoms closer together"}}]}, "momentum_transfer_cross_section": {"about": "The classical scattering integral of 1 − cos θ over the impact area, at that energy in the centre-of-mass frame, by our own quadrature. A calculated curve counts only where it's positive, so the pair's attraction is left out. The nuclear stopping is the energy that the moving atom loses to one at rest, integrated over the impact area, and so is that area times half its loss in a head-on collision. It's for the elements' mean masses, and leaves out electronic stopping.", "values": [{"energy_eV": 100, "area_Å²": {"r²SCAN": 4.7, "LDA": 4.66, "PBE0": 4.72, "ωB97M-V": 4.73, "Hartree–Fock": 4.76, "MP2": 4.7, "CCSD(T)": 4.72, "ZBL": 5.55, "Kr–C": 4.79, "Molière": 5.22}, "formulas'_errors_in_%_of_r²SCAN's_area": {"ZBL": 18.0, "Kr–C": 2.0, "Molière": 11.0}, "nuclear_stopping": {"Ga on Au": {"energy_in_the_laboratory_eV": 135, "eV_Å²": {"r²SCAN": 246.0, "ZBL": 290.0}}, "Au on Ga": {"energy_in_the_laboratory_eV": 382, "eV_Å²": {"r²SCAN": 695.0, "ZBL": 820.0}}}}, {"energy_eV": 300, "area_Å²": {"r²SCAN": 3.06, "LDA": 3.05, "PBE0": 3.07, "ωB97M-V": 3.07, "Hartree–Fock": 3.08, "MP2": 3.07, "CCSD(T)": 3.07, "ZBL": 3.47, "Kr–C": 3.1, "Molière": 3.5}, "formulas'_errors_in_%_of_r²SCAN's_area": {"ZBL": 13.2, "Kr–C": 1.3, "Molière": 14.3}, "nuclear_stopping": {"Ga on Au": {"energy_in_the_laboratory_eV": 406, "eV_Å²": {"r²SCAN": 480.0, "ZBL": 544.0}}, "Au on Ga": {"energy_in_the_laboratory_eV": 1147, "eV_Å²": {"r²SCAN": 1360.0, "ZBL": 1540.0}}}}, {"energy_eV": 1000, "area_Å²": {"r²SCAN": 1.72, "LDA": 1.72, "PBE0": 1.72, "ωB97M-V": 1.72, "Hartree–Fock": 1.72, "ZBL": 1.94, "Kr–C": 1.77, "Molière": 2.07}, "formulas'_errors_in_%_of_r²SCAN's_area": {"ZBL": 12.7, "Kr–C": 2.6, "Molière": 20.2}, "nuclear_stopping": {"Ga on Au": {"energy_in_the_laboratory_eV": 1354, "eV_Å²": {"r²SCAN": 901.0, "ZBL": 1020.0}}, "Au on Ga": {"energy_in_the_laboratory_eV": 3825, "eV_Å²": {"r²SCAN": 2540.0, "ZBL": 2870.0}}}}, {"energy_eV": 3000, "area_Å²": {"r²SCAN": 0.962, "LDA": 0.961, "PBE0": 0.962, "ωB97M-V": 0.963, "Hartree–Fock": 0.962, "ZBL": 1.06, "Kr–C": 0.97, "Molière": 1.15}, "formulas'_errors_in_%_of_r²SCAN's_area": {"ZBL": 9.7, "Kr–C": 0.8, "Molière": 19.5}, "nuclear_stopping": {"Ga on Au": {"energy_in_the_laboratory_eV": 4062, "eV_Å²": {"r²SCAN": 1510.0, "ZBL": 1660.0}}, "Au on Ga": {"energy_in_the_laboratory_eV": 11475, "eV_Å²": {"r²SCAN": 4270.0, "ZBL": 4680.0}}}}]}, "electronic_states": {"about": "In r²SCAN. The screening is the energy as a share of the bare nuclei's repulsion. The spin is the excess of electrons with one spin over those with the other, or 2S. Where S² is well over S(S + 1), the determinant mixes several spin states, and its spin needn't be the true ground state's. Other methods' spins are given where their lowest configuration's differs. A dipole is positive if the second atom's end is. The next configuration's energy is over the lowest's, and is given only where one that was run lies within 1 eV. It has to differ in its numbers of σ, π, δ or φ electrons, or of doubly filled orbitals.", "values": [{"distance_Å": 0.35, "screening": 0.0842, "electrons": "40 σ, 46 π, 20 δ, 4 φ", "spin": 2, "S²": 2.02, "highest_filled_level_eV": -3.82, "dipole_D": 0.47, "next_configuration_eV": 0.91, "starts_tried": 18}, {"distance_Å": 0.4, "screening": 0.0658, "electrons": "40 σ, 46 π, 20 δ, 4 φ", "spin": 2, "S²": 2.02, "highest_filled_level_eV": -3.89, "dipole_D": -0.61, "next_configuration_eV": 0.85, "starts_tried": 17}, {"distance_Å": 0.45, "screening": 0.0523, "electrons": "40 σ, 46 π, 20 δ, 4 φ", "spin": 2, "S²": 2.02, "highest_filled_level_eV": -4.57, "dipole_D": -3.07, "starts_tried": 14}, {"distance_Å": 0.5, "screening": 0.0417, "electrons": "40 σ, 46 π, 20 δ, 4 φ", "spin": 2, "S²": 2.01, "highest_filled_level_eV": -4.16, "dipole_D": -4.36, "starts_tried": 11}, {"distance_Å": 0.6, "screening": 0.0262, "electrons": "40 σ, 46 π, 20 δ, 4 φ", "spin": 2, "S²": 2.01, "highest_filled_level_eV": -4.12, "dipole_D": -3.35, "starts_tried": 10}, {"distance_Å": 0.7, "screening": 0.017, "electrons": "40 σ, 46 π, 20 δ, 4 φ", "spin": 2, "S²": 2.01, "highest_filled_level_eV": -4.54, "dipole_D": -2.47, "starts_tried": 8}, {"distance_Å": 0.8, "screening": 0.0115, "electrons": "40 σ, 46 π, 20 δ, 4 φ", "spin": 2, "S²": 2.01, "highest_filled_level_eV": -5.04, "dipole_D": -1.65, "starts_tried": 10}, {"distance_Å": 0.9, "screening": 0.00792, "electrons": "40 σ, 46 π, 20 δ, 4 φ", "spin": 2, "S²": 2.01, "highest_filled_level_eV": -5.32, "dipole_D": -0.86, "starts_tried": 11}, {"distance_Å": 1.0, "screening": 0.00553, "electrons": "40 σ, 46 π, 20 δ, 4 φ", "spin": 2, "S²": 2.01, "highest_filled_level_eV": -5.14, "dipole_D": -0.16, "next_configuration_eV": 1.0, "starts_tried": 15}, {"distance_Å": 1.1, "screening": 0.00385, "electrons": "41 σ, 45 π, 20 δ, 4 φ", "spin": 2, "S²": 2.01, "highest_filled_level_eV": -4.38, "dipole_D": -1.04, "next_configuration_eV": 0.46, "starts_tried": 15}, {"distance_Å": 1.2, "screening": 0.00263, "electrons": "41 σ, 45 π, 20 δ, 4 φ", "spin": 2, "S²": 2.01, "highest_filled_level_eV": -4.05, "dipole_D": -0.82, "spin_in_other_methods": {"LDA": 0, "PBE0": 0, "ωB97M-V": 0, "MP2": 0, "CCSD(T)": 0}, "next_configuration_eV": 0.08, "starts_tried": 12}, {"distance_Å": 1.3, "screening": 0.00176, "electrons": "42 σ, 44 π, 20 δ, 4 φ", "spin": 0, "S²": 0.0, "highest_filled_level_eV": -4.38, "dipole_D": -0.69, "spin_in_other_methods": {"Hartree–Fock": 2}, "next_configuration_eV": 0.48, "starts_tried": 8}, {"distance_Å": 1.4, "screening": 0.00115, "electrons": "42 σ, 44 π, 20 δ, 4 φ", "spin": 0, "S²": 0.0, "highest_filled_level_eV": -4.59, "dipole_D": -0.41, "next_configuration_eV": 0.85, "starts_tried": 7}, {"distance_Å": 1.5, "screening": 0.000718, "electrons": "42 σ, 44 π, 20 δ, 4 φ", "spin": 0, "S²": 0.0, "highest_filled_level_eV": -4.76, "dipole_D": -0.25, "starts_tried": 7}, {"distance_Å": 1.6, "screening": 0.000416, "electrons": "42 σ, 44 π, 20 δ, 4 φ", "spin": 0, "S²": 0.0, "highest_filled_level_eV": -4.91, "dipole_D": -0.18, "starts_tried": 7}, {"distance_Å": 1.8, "screening": 5.3e-05, "electrons": "42 σ, 44 π, 20 δ, 4 φ", "spin": 0, "S²": 0.0, "highest_filled_level_eV": -5.16, "dipole_D": -0.25, "starts_tried": 7}, {"distance_Å": 2.0, "screening": -0.000123, "electrons": "42 σ, 44 π, 20 δ, 4 φ", "spin": 0, "S²": 0.0, "highest_filled_level_eV": -5.35, "dipole_D": -0.57, "starts_tried": 7}, {"distance_Å": 2.2, "screening": -0.000204, "electrons": "42 σ, 44 π, 20 δ, 4 φ", "spin": 0, "S²": 0.0, "highest_filled_level_eV": -5.47, "dipole_D": -1.1, "starts_tried": 7}]}, "convergence_with_the_basis": [{"distance_Å": 0.5, "r²SCAN_eV": {"double_zeta": 2977.7, "triple_zeta": 2939.2, "quadruple_zeta": 2934.6}, "triple_over_quadruple_in_%": 0.2}, {"distance_Å": 0.9, "r²SCAN_eV": {"double_zeta": 314.9, "triple_zeta": 310.4, "quadruple_zeta": 308.8}, "triple_over_quadruple_in_%": 0.5}, {"distance_Å": 1.4, "r²SCAN_eV": {"double_zeta": 29.33, "triple_zeta": 28.92, "quadruple_zeta": 28.78}, "triple_over_quadruple_in_%": 0.5}, {"distance_Å": 1.8, "r²SCAN_eV": {"double_zeta": 1.165, "triple_zeta": 1.039, "quadruple_zeta": 1.017}, "triple_over_quadruple_in_%": 2.1}], "against_VASP": {"about": "How close VASP's PAW files can come. These are other runs than those above: r²SCAN without spin and with Fermi smearing of 0.3 eV, for the pair and its atoms, so that both codes treat spin and occupations alike. The values are free energies. VASP had its PBE-made files, a cubic box of 11 Å and the stated cutoff. Its error is against PySCF with all electrons, and includes those of its frozen cores, its overlapping spheres, its cutoff and its box, and that of PySCF's basis. The box's reached 3.5% in tests with Cs, at 3 eV. VASP's error is given as a percentage only where the all-electron repulsion is over 3 eV. A null is a run that didn't converge or finish, as VASP's may not where its spheres overlap far.", "values": [{"distance_Å": 1.1, "all_electrons_eV": 123.5, "VASP_eV": {"Ga and Au at 400 eV": 59.18, "Ga_d and Au at 400 eV": 69.03, "Ga_sv_GW and Au_sv_GW at 900 eV": 127.3}, "error_in_%": {"Ga and Au at 400 eV": -52.1, "Ga_d and Au at 400 eV": -44.1, "Ga_sv_GW and Au_sv_GW at 900 eV": 3.1}}, {"distance_Å": 1.2, "all_electrons_eV": 77.29, "VASP_eV": {"Ga and Au at 400 eV": 40.5, "Ga_d and Au at 400 eV": 45.29, "Ga_sv_GW and Au_sv_GW at 900 eV": 78.63}, "error_in_%": {"Ga and Au at 400 eV": -47.6, "Ga_d and Au at 400 eV": -41.4, "Ga_sv_GW and Au_sv_GW at 900 eV": 1.7}}, {"distance_Å": 1.3, "all_electrons_eV": 47.89, "VASP_eV": {"Ga and Au at 400 eV": 27.42, "Ga_d and Au at 400 eV": 30.76, "Ga_sv_GW and Au_sv_GW at 900 eV": 48.98}, "error_in_%": {"Ga and Au at 400 eV": -42.7, "Ga_d and Au at 400 eV": -35.8, "Ga_sv_GW and Au_sv_GW at 900 eV": 2.3}}, {"distance_Å": 1.4, "all_electrons_eV": 29.17, "VASP_eV": {"Ga and Au at 400 eV": 18.14, "Ga_d and Au at 400 eV": 20.96, "Ga_sv_GW and Au_sv_GW at 900 eV": 29.97}, "error_in_%": {"Ga and Au at 400 eV": -37.8, "Ga_d and Au at 400 eV": -28.2, "Ga_sv_GW and Au_sv_GW at 900 eV": 2.7}}, {"distance_Å": 1.5, "all_electrons_eV": 17.18, "VASP_eV": {"Ga and Au at 400 eV": 11.43, "Ga_d and Au at 400 eV": 13.77, "Ga_sv_GW and Au_sv_GW at 900 eV": 17.63}, "error_in_%": {"Ga and Au at 400 eV": -33.5, "Ga_d and Au at 400 eV": -19.9, "Ga_sv_GW and Au_sv_GW at 900 eV": 2.6}}, {"distance_Å": 1.6, "all_electrons_eV": 9.477, "VASP_eV": {"Ga and Au at 400 eV": 6.569, "Ga_d and Au at 400 eV": 8.349, "Ga_sv_GW and Au_sv_GW at 900 eV": 9.693}, "error_in_%": {"Ga and Au at 400 eV": -30.7, "Ga_d and Au at 400 eV": -11.9, "Ga_sv_GW and Au_sv_GW at 900 eV": 2.3}}, {"distance_Å": 1.8, "all_electrons_eV": 1.373, "VASP_eV": {"Ga and Au at 400 eV": 0.68, "Ga_d and Au at 400 eV": 1.444, "Ga_sv_GW and Au_sv_GW at 900 eV": 1.422}}, {"distance_Å": 2.0, "all_electrons_eV": -1.828, "VASP_eV": {"Ga and Au at 400 eV": -1.999, "Ga_d and Au at 400 eV": -1.766, "Ga_sv_GW and Au_sv_GW at 900 eV": -1.808}}, {"distance_Å": 2.2, "all_electrons_eV": -2.921, "VASP_eV": {"Ga and Au at 400 eV": -2.983, "Ga_d and Au at 400 eV": -2.905, "Ga_sv_GW and Au_sv_GW at 900 eV": -2.903}}, {"distance_Å": 2.4, "all_electrons_eV": -3.114, "VASP_eV": {"Ga and Au at 400 eV": -3.143, "Ga_d and Au at 400 eV": -3.109, "Ga_sv_GW and Au_sv_GW at 900 eV": -3.094}}]}, "run_times": ["a free atom's levels in PySCF, in r²SCAN and then Hartree–Fock, to choose its frozen core, 2 runs (1 atoms): 3 to 28 s each on 16 vCPUs (AMD EPYC).", "all-electron runs of a free atom in PySCF: a search of its configurations in r²SCAN, and then LDA, PBE0, ωB97M-V, Hartree–Fock, MP2 and CCSD(T), 2 runs (1 atoms): 23 to 216 s each on 16 vCPUs (AMD EPYC).", "all-electron runs of the pair at each distance in PySCF: a search of its configurations in r²SCAN, and then LDA, PBE0, ωB97M-V, Hartree–Fock, MP2 and CCSD(T) (2 atoms): 2,690 s on 32 vCPUs (Intel Xeon).", "a search of the pair's configurations, in all-electron Hartree–Fock in PySCF (2 atoms): 1,316 s on 32 vCPUs (Intel Xeon).", "all-electron runs of a free atom in PySCF, from each high-spin filling of its s and d orbitals: r²SCAN, LDA, PBE0, ωB97M-V, Hartree–Fock, MP2 and CCSD(T) (1 atoms): 109 s on 16 vCPUs (AMD EPYC).", "all-electron r²SCAN single points without spin in PySCF, of the pair and its atoms (2 atoms): 160 s on 16 vCPUs (AMD EPYC)."]}